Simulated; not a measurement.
{"formula": "LaYPd4", "space_group": "Cmcm", "property": "relaxed structure and formation energy", "method": {"name": "r²SCAN", "program": "dft", "known_error": "On alloys and other crystals with few anions or none in our tests, it missed measured formation enthalpies by 0.05 eV per atom and volumes by 1.5% on average. Its competing phases and elements may have used any of our builds. Put on one zero, their energies agreed within 0.13 meV per atom in nine of ten, but about one magnetic run in fifty ended in another state."}, "notes": ["A learned potential took the relaxation's first steps, and DFT finished it. No distortion of lower symmetry was looked for, except any that an order of spins or orbitals brings, so the crystal may be unstable against one.", "The hull is built from a list of measured and predicted phases of these elements, in the same method. Most of those were relaxed by a learned potential and then loosely by DFT, which in a few left the potential's cell as it was.", "In our tests the cohesive energies of 22 transition metals missed by 0.4 eV per atom on average, and a compound carries its elements' errors in proportion.", "The states at the Fermi level are averaged over about 0.1 eV.", "A label such as Pd1 counts that element's sites, in the structure's order.", "The formation energy is relative to double hcp La, hcp Y (ferromagnetic in r²SCAN, unlike the real metal; the moments lower that metal by about 40 meV per Y atom) and fcc Pd (ferromagnetic in r²SCAN, unlike the real metal; the moments lower that metal by about 10 meV per Pd atom).", "Our list of phases has no other structure of this formula, so none was compared."], "values": {"formation_energy_eV_per_atom": -0.859, "energy_above_hull_meV_per_atom": 33, "cohesive_energy_eV_per_atom": 4.93, "band_gap_eV": 0.0, "states_at_fermi_level_per_eV_per_atom": 0.28, "unenhanced_sommerfeld_coefficient_mJ_per_K2_per_mol_of_atoms": 0.66, "density_g_per_cm3": 8.91, "volume_Å3_per_atom": 20.3, "magnetic_order": "none", "dimensions_of_bonding": 3, "is_polar": false, "nearest_neighbours_Å": {"Pd–Pd": 2.72, "Y–Pd": 2.93, "La–Pd": 2.94}, "neighbours": {"La": "11 Pd at 2.94 to 3.04 Å", "Y": "7 Pd (6 at 2.93 and 1 at 2.94 Å)", "Pd1": "8 Pd (2 at 2.92, 2 at 2.93 and 4 at 2.97 Å) and 4 La at 3.02 Å [cuboctahedron]", "Pd2": "8 Pd (4 at 2.91 and 4 at 2.97 Å), 3 La (2 at 2.94 and 1 at 3.04 Å) and 1 Y at 2.94 Å [cuboctahedron]", "Pd3": "5 Pd at 2.72 to 3.15 Å, 3 Y at 2.93 Å and 2 La at 2.97 Å"}, "shortest_distances_of_other_pairs_Å": {"Y–Y": 3.75}, "lowest_mixture_of_other_formulas": [{"formula": "La3Pd5", "space_group": "Fdd2", "share_of_atoms": 0.444, "formation_energy_eV_per_atom": -0.879, "structure_is_by_analogy": true}, {"formula": "YPd3", "space_group": "Pm-3m", "share_of_atoms": 0.333, "formation_energy_eV_per_atom": -0.883, "structure_is_from": "the Materials Project"}, {"formula": "Y3Pd5", "space_group": "Cmcm", "share_of_atoms": 0.222, "formation_energy_eV_per_atom": -0.93, "structure_is_from": "Alexandria"}], "energy_above_that_mixture_meV_per_atom": 33}, "structure": {"cell": {"a": 4.242, "b": 19.569, "c": 5.869}, "sites": [["La", "4c", 0, 0.4198, 0.25], ["Y", "4c", 0, 0.7251, 0.25], ["Pd", "4a", 0, 0, 0], ["Pd", "4c", 0, 0.5749, 0.25], ["Pd", "8f", 0, 0.1489, 0.0187]], "relaxed_in": "r²SCAN", "before_relaxation": {"source": "a calculated one from the Alexandria database", "space_group": "Cmcm", "cell": {"a": 4.269, "b": 19.67, "c": 5.911}, "sites": [["La", "4c", 0, 0.42, 0.25], ["Y", "4c", 0, 0.7253, 0.25], ["Pd", "4a", 0, 0, 0], ["Pd", "4c", 0, 0.575, 0.25], ["Pd", "8f", 0, 0.1492, 0.0171]]}}, "notes_on_the_results": {"notes": ["The relaxed crystal is itself among the listed phases, one from Alexandria.", "No lower state came from starting with parallel spins.", "Its electrons could fill whole bands, but these overlap the next by at least 0.95 eV."]}, "run_times": {"relaxation_and_ground_state": ["The learned potential PET-MAD, first guess at the structure, which DFT may not use (12 atoms): 9 s on 4 vCPUs (Intel Xeon).", "r²SCAN single point, 5 runs (12 atoms): from 10 s (40 k-points, spin-polarised) to 33 s (400 k-points) on 4 vCPUs, summing to 97 s.", "r²SCAN relaxation (12 atoms, 200 k-points, 5 steps): 33 s on 4 vCPUs (Intel Xeon Platinum 8488C).", "r²SCAN single point with band energies (12 atoms, 216 k-points, bands at 186 k-points): 29 s on 4 vCPUs (Intel Xeon 6975P-C).", "Together these used 11 vCPU-minutes."]}}